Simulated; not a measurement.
{"material": "amorphous Ga₀.₆Ti₀.₄O₁.₀₃N₀.₄₄ on GaN", "family": "amorphous insulators on GaN and silicon carbide", "design": {"channel": "GaN", "host": "Ga", "guest": "Ti", "share": 0.4, "nitrogen": 0.3}, "what": "one periodic stack of amorphous Ga₀.₆Ti₀.₄O₁.₀₃N₀.₄₄ and GaN(0001), with two interfaces", "formula": "Ga150Ti20H18N144O58", "method": "Quenched from the melt with the learned potential PET-MAD, and partly relaxed in r²SCAN with the channel's inner planes held. The barriers use this stack's line-up, HSE06 edges for the channel, and dielectric-dependent PBE0 edges for the vibrating glass. The channel is two mirrored halves, whose backs are capped with hydrogen and face each other across a gap.", "check_against_measurements": {"summary": "Barriers for holes were compared with 18 photoemission values from three groups, mostly of simple oxides on GaN. A change of insulator within one group's values was 0.63 eV off, against 1.03 eV for predicting no change, but among the metal oxides alone it was hardly better than predicting no change. Barriers for electrons failed the same check (1.6 eV off, no better than no change), and oxynitrides, the interface's own dipole and the other properties are unchecked.", "properties": {"barrier for holes": {"bar": "missed, with an error in a change of 0.63 eV, where 0.5 was allowed and predicting no change gives 1.03", "least_change_taken_as_resolved": "0.65 eV"}}, "failed": {"barrier for electrons": "an error in a change of 1.63 eV, against a bar of 0.50 and 1.60 for predicting no change"}}, "known_limit": "Against 12 measured cases on GaN and SiC, ten of this method's conduction edges were within about 0.8 eV, as often high as low. MgO's was about 3 eV too low, and that of an oxide of Al and Ti 1.5 eV too high. So a change in the barrier for electrons between insulators was no better than predicting none.", "caveats": ["By our own rule, a cell is partly crystallised if its cations' strongest Bragg peak is over half a perfect crystal's. Glassy ones have 0.15 to 0.4 of it, and some lie between.", "The hybrid's gaps of these glasses can miss those of real films by about 2 eV either way. Silica's is 9.9 eV against a measured 8.9 (Afanas'ev and Stesmans, 2000), and MgO's barriers on GaN are 2.3 eV for holes and 0.1 for electrons, against a measured 1.2 and 2.8 (Supardan and colleagues, 2019)."], "against_photoemission": "This very pair wasn't compared. In the check's Ga₂O₃ on GaN, the insulator's conduction edge over the channel's valence edge is 0.38 eV below one group's measured value, and the barrier for holes is within 0.1 eV of one group's measured value. Nitrogen moves the valence edge, and this design may miss by another amount.", "quench_ps": 14.1, "partly_crystallised": false, "strongest_bragg_peak_of_the_cations": 0.173, "barriers_ev": {"electrons": 0.561, "holes": 0.209}, "r2scan_gap_at_one_k_point_ev": 0.054, "largest_force_left_ev_angstrom": 0.348, "structure_from_learned_potential": {"lattice_angstrom": [[9.567, 5.524, 0.0], [-9.567, 5.524, 0.0], [0.0, 0.0, 46.454]], "sites_fractional": [["Ga", 0.9952, 0.4991, 0.6027], ["Ga", 0.1593, 0.8371, 0.6007], ["Ga", 0.9968, 0.0042, 0.6026], ["Ga", 0.1596, 0.3327, 0.6067], ["Ga", 0.3308, 0.6694, 0.6028], ["Ga", 0.3284, 0.1641, 0.6062], ["Ga", 0.4936, 0.4969, 0.6067], ["Ga", 0.6637, 0.83, 0.6025], ["Ga", 0.5004, 0.0023, 0.6041], ["Ga", 0.6661, 0.3323, 0.6026], ["Ga", 0.8299, 0.6664, 0.6022], ["Ga", 0.8312, 0.1652, 0.6018], ["N", 0.1638, 0.6684, 0.59], ["N", 0.3333, 0.0019, 0.5911], ["N", 0.1669, 0.169, 0.5909], ["N", 0.3292, 0.5001, 0.592], ["N", 0.4986, 0.8348, 0.5904], ["N", 0.4961, 0.3313, 0.5919], ["N", 0.6592, 0.661, 0.5904], ["N", 0.8281, 0.9971, 0.5894], ["N", 0.6646, 0.1663, 0.5896], ["N", 0.8293, 0.4997, 0.5897], ["N", 0.9926, 0.8356, 0.5888], ["N", 0.997, 0.3339, 0.5898], ["Ga", 0.1665, 0.6665, 0.5476], ["Ga", 0.3342, 0.0015, 0.5481], ["Ga", 0.1675, 0.1676, 0.5485], ["Ga", 0.3329, 0.4993, 0.5488], ["Ga", 0.4999, 0.8337, 0.5478], ["Ga", 0.4989, 0.3332, 0.5488], ["Ga", 0.665, 0.6652, 0.548], ["Ga", 0.8328, 0.9994, 0.5474], ["Ga", 0.6665, 0.1666, 0.5475], ["Ga", 0.8329, 0.4999, 0.5475], ["Ga", 0.9986, 0.8338, 0.5471], ["Ga", 0.0006, 0.3336, 0.5479], ["N", 0.0, 0.5, 0.5343], ["N", 0.1667, 0.8333, 0.5343], ["N", 0.0, 0.0, 0.5343], ["N", 0.1667, 0.3333, 0.5343], ["N", 0.3333, 0.6667, 0.5343], ["N", 0.3333, 0.1667, 0.5343], ["N", 0.5, 0.5, 0.5343], ["N", 0.6667, 0.8333, 0.5343], ["N", 0.5, 0.0, 0.5343], ["N", 0.6667, 0.3333, 0.5343], ["N", 0.8333, 0.6667, 0.5343], ["N", 0.8333, 0.1667, 0.5343], ["Ga", 0.0, 0.5, 0.4922], ["Ga", 0.1667, 0.8333, 0.4922], ["Ga", 0.0, 0.0, 0.4922], ["Ga", 0.1667, 0.3333, 0.4922], ["Ga", 0.3333, 0.6667, 0.4922], ["Ga", 0.3333, 0.1667, 0.4922], ["Ga", 0.5, 0.5, 0.4922], ["Ga", 0.6667, 0.8333, 0.4922], ["Ga", 0.5, 0.0, 0.4922], ["Ga", 0.6667, 0.3333, 0.4922], ["Ga", 0.8333, 0.6667, 0.4922], ["Ga", 0.8333, 0.1667, 0.4922], ["N", 0.1667, 0.6667, 0.4784], ["N", 0.3333, 1.0, 0.4784], ["N", 0.1667, 0.1667, 0.4784], ["N", 0.3333, 0.5, 0.4784], ["N", 0.5, 0.8333, 0.4784], ["N", 0.5, 0.3333, 0.4784], ["N", 0.6667, 0.6667, 0.4784], ["N", 0.8333, 1.0, 0.4784], ["N", 0.6667, 0.1667, 0.4784], ["N", 0.8333, 0.5, 0.4784], ["N", 0.0, 0.8333, 0.4784], ["N", 1.0, 0.3333, 0.4784], ["Ga", 0.1667, 0.6667, 0.4363], ["Ga", 0.3333, 1.0, 0.4363], ["Ga", 0.1667, 0.1667, 0.4363], ["Ga", 0.3333, 0.5, 0.4363], ["Ga", 0.5, 0.8333, 0.4363], ["Ga", 0.5, 0.3333, 0.4363], ["Ga", 0.6667, 0.6667, 0.4363], ["Ga", 0.8333, 1.0, 0.4363], ["Ga", 0.6667, 0.1667, 0.4363], ["Ga", 0.8333, 0.5, 0.4363], ["Ga", 0.0, 0.8333, 0.4363], ["Ga", 1.0, 0.3333, 0.4363], ["N", 0.0, 0.5, 0.4225], ["N", 0.1667, 0.8333, 0.4225], ["N", 0.0, 0.0, 0.4225], ["N", 0.1667, 0.3333, 0.4225], ["N", 0.3333, 0.6667, 0.4225], ["N", 0.3333, 0.1667, 0.4225], ["N", 0.5, 0.5, 0.4225], ["N", 0.6667, 0.8333, 0.4225], ["N", 0.5, 0.0, 0.4225], ["N", 0.6667, 0.3333, 0.4225], ["N", 0.8333, 0.6667, 0.4225], ["N", 0.8333, 0.1667, 0.4225], ["Ga", 0.0, 0.5, 0.3804], ["Ga", 0.1667, 0.8333, 0.3804], ["Ga", 0.0, 0.0, 0.3804], ["Ga", 0.1667, 0.3333, 0.3804], ["Ga", 0.3333, 0.6667, 0.3804], ["Ga", 0.3333, 0.1667, 0.3804], ["Ga", 0.5, 0.5, 0.3804], ["Ga", 0.6667, 0.8333, 0.3804], ["Ga", 0.5, 0.0, 0.3804], ["Ga", 0.6667, 0.3333, 0.3804], ["Ga", 0.8333, 0.6667, 0.3804], ["Ga", 0.8333, 0.1667, 0.3804], ["N", 0.1667, 0.6667, 0.3666], ["N", 0.3333, 1.0, 0.3666], ["N", 0.1667, 0.1667, 0.3666], ["N", 0.3333, 0.5, 0.3666], ["N", 0.5, 0.8333, 0.3666], ["N", 0.5, 0.3333, 0.3666], ["N", 0.6667, 0.6667, 0.3666], ["N", 0.8333, 1.0, 0.3666], ["N", 0.6667, 0.1667, 0.3666], ["N", 0.8333, 0.5, 0.3666], ["N", 0.0, 0.8333, 0.3666], ["N", 1.0, 0.3333, 0.3666], ["H", 0.3333, 1.0, 0.3446], ["H", 0.1667, 0.1667, 0.3446], ["H", 0.3333, 0.5, 0.3446], ["H", 0.5, 0.8333, 0.3446], ["H", 0.6667, 0.6667, 0.3446], ["H", 0.6667, 0.1667, 0.3446], ["H", 0.8333, 0.5, 0.3446], ["H", 0.0, 0.8333, 0.3446], ["H", 1.0, 0.3333, 0.3446], ["Ga", 0.0079, 0.5062, 0.9999], ["Ga", 0.1749, 0.8399, 0.9974], ["Ga", 0.0023, 0.0056, 0.0072], ["Ga", 0.1713, 0.3381, 0.0001], ["Ga", 0.3364, 0.6715, 0.0015], ["Ga", 0.3376, 0.1725, 0.0004], ["Ga", 0.5002, 0.5027, 0.002], ["Ga", 0.6687, 0.8438, 0.9981], ["Ga", 0.5046, 0.006, 0.999], ["Ga", 0.6686, 0.3362, 0.0007], ["Ga", 0.8344, 0.6686, 0.0068], ["Ga", 0.835, 0.1748, 0.9995], ["N", 0.1693, 0.6736, 0.0139], ["N", 0.3362, 0.0053, 0.0135], ["N", 0.1702, 0.171, 0.0142], ["N", 0.3339, 0.5038, 0.0147], ["N", 0.5029, 0.8384, 0.0142], ["N", 0.5026, 0.3374, 0.0146], ["N", 0.6692, 0.6743, 0.0126], ["N", 0.8356, 0.0061, 0.0135], ["N", 0.6689, 0.171, 0.0143], ["N", 0.8396, 0.5044, 0.0138], ["N", 0.0039, 0.8371, 0.0127], ["N", 0.0045, 0.3385, 0.0137], ["Ga", 0.1672, 0.6676, 0.0559], ["Ga", 0.3344, 0.0005, 0.0555], ["Ga", 0.1693, 0.1694, 0.057], ["Ga", 0.3327, 0.5006, 0.0565], ["Ga", 0.5, 0.8344, 0.0559], ["Ga", 0.5004, 0.3332, 0.0564], ["Ga", 0.6651, 0.6679, 0.0565], ["Ga", 0.8314, 0.0008, 0.0565], ["Ga", 0.6663, 0.1664, 0.056], ["Ga", 0.8342, 0.4983, 0.0568], ["Ga", 0.0027, 0.8339, 0.0572], ["Ga", 0.0005, 0.3338, 0.0558], ["N", 0.0, 0.5, 0.0697], ["N", 0.1667, 0.8333, 0.0697], ["N", 0.0, 0.0, 0.0697], ["N", 0.1667, 0.3333, 0.0697], ["N", 0.3333, 0.6667, 0.0697], ["N", 0.3333, 0.1667, 0.0697], ["N", 0.5, 0.5, 0.0697], ["N", 0.6667, 0.8333, 0.0697], ["N", 0.5, 0.0, 0.0697], ["N", 0.6667, 0.3333, 0.0697], ["N", 0.8333, 0.6667, 0.0697], ["N", 0.8333, 0.1667, 0.0697], ["Ga", 0.0, 0.5, 0.1118], ["Ga", 0.1667, 0.8333, 0.1118], ["Ga", 0.0, 0.0, 0.1118], ["Ga", 0.1667, 0.3333, 0.1118], ["Ga", 0.3333, 0.6667, 0.1118], ["Ga", 0.3333, 0.1667, 0.1118], ["Ga", 0.5, 0.5, 0.1118], ["Ga", 0.6667, 0.8333, 0.1118], ["Ga", 0.5, 0.0, 0.1118], ["Ga", 0.6667, 0.3333, 0.1118], ["Ga", 0.8333, 0.6667, 0.1118], ["Ga", 0.8333, 0.1667, 0.1118], ["N", 0.1667, 0.6667, 0.1256], ["N", 0.3333, 1.0, 0.1256], ["N", 0.1667, 0.1667, 0.1256], ["N", 0.3333, 0.5, 0.1256], ["N", 0.5, 0.8333, 0.1256], ["N", 0.5, 0.3333, 0.1256], ["N", 0.6667, 0.6667, 0.1256], ["N", 0.8333, 1.0, 0.1256], ["N", 0.6667, 0.1667, 0.1256], ["N", 0.8333, 0.5, 0.1256], ["N", 0.0, 0.8333, 0.1256], ["N", 1.0, 0.3333, 0.1256], ["Ga", 0.1667, 0.6667, 0.1677], ["Ga", 0.3333, 1.0, 0.1677], ["Ga", 0.1667, 0.1667, 0.1677], ["Ga", 0.3333, 0.5, 0.1677], ["Ga", 0.5, 0.8333, 0.1677], ["Ga", 0.5, 0.3333, 0.1677], ["Ga", 0.6667, 0.6667, 0.1677], ["Ga", 0.8333, 1.0, 0.1677], ["Ga", 0.6667, 0.1667, 0.1677], ["Ga", 0.8333, 0.5, 0.1677], ["Ga", 0.0, 0.8333, 0.1677], ["Ga", 1.0, 0.3333, 0.1677], ["N", 0.0, 0.5, 0.1815], ["N", 0.1667, 0.8333, 0.1815], ["N", 0.0, 0.0, 0.1815], ["N", 0.1667, 0.3333, 0.1815], ["N", 0.3333, 0.6667, 0.1815], ["N", 0.3333, 0.1667, 0.1815], ["N", 0.5, 0.5, 0.1815], ["N", 0.6667, 0.8333, 0.1815], ["N", 0.5, 0.0, 0.1815], ["N", 0.6667, 0.3333, 0.1815], ["N", 0.8333, 0.6667, 0.1815], ["N", 0.8333, 0.1667, 0.1815], ["Ga", 0.0, 0.5, 0.2236], ["Ga", 0.1667, 0.8333, 0.2236], ["Ga", 0.0, 0.0, 0.2236], ["Ga", 0.1667, 0.3333, 0.2236], ["Ga", 0.3333, 0.6667, 0.2236], ["Ga", 0.3333, 0.1667, 0.2236], ["Ga", 0.5, 0.5, 0.2236], ["Ga", 0.6667, 0.8333, 0.2236], ["Ga", 0.5, 0.0, 0.2236], ["Ga", 0.6667, 0.3333, 0.2236], ["Ga", 0.8333, 0.6667, 0.2236], ["Ga", 0.8333, 0.1667, 0.2236], ["N", 0.1667, 0.6667, 0.2374], ["N", 0.3333, 1.0, 0.2374], ["N", 0.1667, 0.1667, 0.2374], ["N", 0.3333, 0.5, 0.2374], ["N", 0.5, 0.8333, 0.2374], ["N", 0.5, 0.3333, 0.2374], ["N", 0.6667, 0.6667, 0.2374], ["N", 0.8333, 1.0, 0.2374], ["N", 0.6667, 0.1667, 0.2374], ["N", 0.8333, 0.5, 0.2374], ["N", 0.0, 0.8333, 0.2374], ["N", 1.0, 0.3333, 0.2374], ["H", 0.3333, 1.0, 0.2594], ["H", 0.1667, 0.1667, 0.2594], ["H", 0.3333, 0.5, 0.2594], ["H", 0.5, 0.8333, 0.2594], ["H", 0.6667, 0.6667, 0.2594], ["H", 0.6667, 0.1667, 0.2594], ["H", 0.8333, 0.5, 0.2594], ["H", 0.0, 0.8333, 0.2594], ["H", 1.0, 0.3333, 0.2594], ["N", 0.5337, 0.8857, 0.9059], ["O", 0.7776, 0.5226, 0.6976], ["Ga", 0.164, 0.7007, 0.6544], ["O", 0.4939, 0.3498, 0.9176], ["Ga", 0.3896, 0.8155, 0.8771], ["Ga", 0.4908, 0.5704, 0.8855], ["Ti", 0.3445, 0.0223, 0.9431], ["O", 0.4711, 0.4888, 0.9633], ["N", 0.077, 0.3284, 0.7491], ["O", 0.7147, 0.8266, 0.7409], ["Ga", 0.1741, 0.2447, 0.8424], ["Ga", 0.3641, 0.9059, 0.7517], ["N", 0.2913, 0.5039, 0.7031], ["Ga", 0.6923, 0.8832, 0.8922], ["Ti", 0.683, 0.6799, 0.6655], ["O", 0.0181, 0.8664, 0.8226], ["Ga", 0.432, 0.6551, 0.8205], ["Ti", 0.2052, 0.5037, 0.8901], ["O", 0.6611, 0.2053, 0.9101], ["Ga", 0.0161, 0.3367, 0.9462], ["N", 0.5004, 0.2578, 0.6975], ["Ti", 0.9047, 0.2793, 0.7228], ["Ti", 0.3049, 0.1213, 0.6884], ["N", 0.4614, 0.9699, 0.8518], ["Ti", 0.9916, 0.6794, 0.8382], ["Ti", 0.306, 0.1297, 0.7685], ["N", 0.508, 0.0116, 0.9577], ["N", 0.0975, 0.666, 0.6927], ["O", 0.6647, 0.7124, 0.9039], ["Ga", 0.9825, 0.2385, 0.7874], ["Ga", 0.9864, 0.8625, 0.661], ["O", 0.6831, 0.3696, 0.9625], ["O", 0.5897, 0.2664, 0.8549], ["N", 0.1389, 0.3265, 0.6468], ["O", 0.1693, 0.3234, 0.9599], ["O", 0.328, 0.1746, 0.9599], ["O", 0.0345, 0.6791, 0.795], ["Ti", 0.7095, 0.9852, 0.7166], ["Ga", 0.5191, 0.1141, 0.8796], ["O", 0.3377, 0.6819, 0.9611], ["O", 0.8029, 0.1243, 0.7484], ["O", 0.6654, 0.8785, 0.9597], ["Ga", 0.936, 0.9237, 0.8502], ["N", 0.4914, 0.4844, 0.6494], ["Ga", 0.1168, 0.8232, 0.7169], ["O", 0.8215, 0.0664, 0.9065], ["O", 0.9068, 0.1188, 0.7001], ["O", 0.2306, 0.6765, 0.9047], ["O", 0.532, 0.0097, 0.6447], ["O", 0.5299, 0.2331, 0.7565], ["N", 0.5756, 0.8258, 0.8077], ["N", 0.9377, 0.3709, 0.8052], ["O", 0.7654, 0.3198, 0.7376], ["O", 0.5347, 0.8148, 0.6976], ["O", 0.8796, 0.3358, 0.6858], ["Ti", 0.6653, 0.372, 0.9248], ["Ti", 0.9348, 0.1982, 0.8777], ["Ga", 0.1196, 0.5947, 0.7748], ["O", 0.2919, 0.9977, 0.7279], ["Ti", 0.5113, 0.3737, 0.8399], ["O", 0.3478, 0.1649, 0.6478], ["Ti", 0.6466, 0.1479, 0.7625], ["O", 0.804, 0.1921, 0.8522], ["Ga", 0.7, 0.1801, 0.6619], ["N", 0.6429, 0.1361, 0.8031], ["O", 0.0344, 0.3579, 0.9068], ["N", 0.307, 0.9504, 0.7865], ["O", 0.659, 0.5155, 0.7497], ["N", 0.8345, 0.8059, 0.6893], ["O", 0.8264, 0.1504, 0.6418], ["Ga", 0.5065, 0.8445, 0.6596], ["O", 0.1576, 0.2809, 0.8045], ["O", 0.8598, 0.0642, 0.8028], ["Ga", 0.5772, 0.8104, 0.768], ["O", 0.9271, 0.7658, 0.8692], ["O", 0.6599, 0.4015, 0.8062], ["N", 0.2475, 0.5725, 0.8005], ["O", 0.9878, 0.0116, 0.6429], ["O", 0.331, 0.708, 0.6444], ["Ga", 0.177, 0.5798, 0.7145], ["Ti", 0.5434, 0.3987, 0.7788], ["Ti", 0.6472, 0.3796, 0.7222], ["N", 0.3299, 0.4719, 0.9089], ["Ti", 0.7863, 0.7143, 0.724], ["O", 0.3914, 0.649, 0.8615], ["N", 0.3451, 0.3237, 0.7573], ["O", 0.7989, 0.533, 0.9112], ["Ti", 0.6953, 0.0885, 0.9349], ["N", 0.026, 0.1081, 0.8632], ["O", 0.3671, 0.0418, 0.9057], ["Ga", 0.9162, 0.5135, 0.678], ["O", 0.3423, 0.2983, 0.8569], ["N", 0.551, 0.955, 0.7495], ["O", 0.9604, 0.7648, 0.7395], ["Ti", 0.7046, 0.0029, 0.8233], ["O", 0.1203, 0.0314, 0.7704], ["N", 0.19, 0.8478, 0.9567], ["Ga", 0.9832, 0.1662, 0.662], ["N", 0.4595, 0.4874, 0.8066], ["Ga", 0.5218, 0.3349, 0.66], ["Ga", 0.4417, 0.0458, 0.8157], ["Ti", 0.3602, 0.3622, 0.9391], ["O", 0.8285, 0.6827, 0.6426], ["O", 0.4365, 0.6333, 0.7553], ["O", 0.2189, 0.7249, 0.7437], ["Ti", 0.7691, 0.3231, 0.8259], ["O", 0.1306, 0.9484, 0.6881], ["O", 0.1228, 0.385, 0.8567], ["O", 0.2346, 0.2362, 0.6954], ["O", 0.0446, 0.5132, 0.9596], ["Ga", 0.1805, 0.6845, 0.943], ["N", 0.8396, 0.2, 0.9593], ["O", 0.6542, 0.0855, 0.6964], ["Ti", 0.3086, 0.4404, 0.7839], ["O", 0.6684, 0.3167, 0.6439], ["N", 0.6016, 0.5321, 0.8618], ["O", 0.1297, 0.6487, 0.8496], ["Ga", 0.4918, 0.8253, 0.9441], ["O", 0.0022, 0.5378, 0.6419], ["O", 0.6336, 0.7969, 0.6435], ["N", 0.0561, 0.4488, 0.7436], ["O", 0.7543, 0.9054, 0.8545], ["O", 0.1313, 0.8363, 0.6402], ["O", 0.3967, 0.2031, 0.8049], ["Ga", 0.7617, 0.63, 0.8843], ["Ga", 0.0996, 0.4897, 0.8276], ["Ga", 0.3024, 0.4185, 0.6666], ["O", 0.8546, 0.5051, 0.8441], ["Ga", 0.1032, 0.8724, 0.788], ["O", 0.5979, 0.5981, 0.7019], ["Ga", 0.4703, 0.6406, 0.7164], ["Ga", 0.2359, 0.3372, 0.7275]]}, "structure_after_r2scan": {"lattice_angstrom": [[9.567, 5.524, 0.0], [-9.567, 5.524, 0.0], [0.0, 0.0, 46.454]], "sites_fractional": [["Ga", 0.9954, 0.4981, 0.6032], ["Ga", 0.1592, 0.8344, 0.6019], ["Ga", 0.9975, 0.002, 0.6025], ["Ga", 0.1622, 0.3335, 0.606], ["Ga", 0.3345, 0.6728, 0.6042], ["Ga", 0.3296, 0.1626, 0.6063], ["Ga", 0.4952, 0.496, 0.6072], ["Ga", 0.6638, 0.8303, 0.6023], ["Ga", 0.5002, 0.0022, 0.6037], ["Ga", 0.6677, 0.3313, 0.6033], ["Ga", 0.8292, 0.6679, 0.6046], ["Ga", 0.8315, 0.1646, 0.6011], ["N", 0.165, 0.6668, 0.5903], ["N", 0.3317, 0.9998, 0.5907], ["N", 0.1679, 0.1679, 0.5907], ["N", 0.332, 0.5024, 0.5922], ["N", 0.4992, 0.8356, 0.5896], ["N", 0.4973, 0.3302, 0.5918], ["N", 0.6601, 0.6606, 0.5904], ["N", 0.8294, 0.9966, 0.5889], ["N", 0.6653, 0.1667, 0.5891], ["N", 0.83, 0.5017, 0.5905], ["N", 0.9927, 0.8333, 0.5892], ["N", 0.9981, 0.334, 0.5895], ["Ga", 0.1669, 0.6665, 0.5481], ["Ga", 0.3336, 0.0009, 0.5484], ["Ga", 0.1677, 0.1673, 0.5486], ["Ga", 0.3335, 0.5002, 0.5493], ["Ga", 0.4997, 0.8336, 0.5479], ["Ga", 0.4992, 0.333, 0.5491], ["Ga", 0.6655, 0.6649, 0.5484], ["Ga", 0.8329, 0.9991, 0.5473], ["Ga", 0.6663, 0.1667, 0.5475], ["Ga", 0.8329, 0.5005, 0.5482], ["Ga", 0.9983, 0.833, 0.5476], ["Ga", 0.0008, 0.3339, 0.5479], ["N", 0.0, 0.5, 0.5343], ["N", 0.1667, 0.8333, 0.5343], ["N", 0.0, 0.0, 0.5343], ["N", 0.1667, 0.3333, 0.5343], ["N", 0.3333, 0.6667, 0.5343], ["N", 0.3333, 0.1667, 0.5343], ["N", 0.5, 0.5, 0.5343], ["N", 0.6667, 0.8333, 0.5343], ["N", 0.5, 0.0, 0.5343], ["N", 0.6667, 0.3333, 0.5343], ["N", 0.8333, 0.6667, 0.5343], ["N", 0.8333, 0.1667, 0.5343], ["Ga", 0.0, 0.5, 0.4922], ["Ga", 0.1667, 0.8333, 0.4922], ["Ga", 0.0, 0.0, 0.4922], ["Ga", 0.1667, 0.3333, 0.4922], ["Ga", 0.3333, 0.6667, 0.4922], ["Ga", 0.3333, 0.1667, 0.4922], ["Ga", 0.5, 0.5, 0.4922], ["Ga", 0.6667, 0.8333, 0.4922], ["Ga", 0.5, 0.0, 0.4922], ["Ga", 0.6667, 0.3333, 0.4922], ["Ga", 0.8333, 0.6667, 0.4922], ["Ga", 0.8333, 0.1667, 0.4922], ["N", 0.1667, 0.6667, 0.4784], ["N", 0.3333, 1.0, 0.4784], ["N", 0.1667, 0.1667, 0.4784], ["N", 0.3333, 0.5, 0.4784], ["N", 0.5, 0.8333, 0.4784], ["N", 0.5, 0.3333, 0.4784], ["N", 0.6667, 0.6667, 0.4784], ["N", 0.8333, 1.0, 0.4784], ["N", 0.6667, 0.1667, 0.4784], ["N", 0.8333, 0.5, 0.4784], ["N", 0.0, 0.8333, 0.4784], ["N", 1.0, 0.3333, 0.4784], ["Ga", 0.1667, 0.6667, 0.4363], ["Ga", 0.3333, 1.0, 0.4363], ["Ga", 0.1667, 0.1667, 0.4363], ["Ga", 0.3333, 0.5, 0.4363], ["Ga", 0.5, 0.8333, 0.4363], ["Ga", 0.5, 0.3333, 0.4363], ["Ga", 0.6667, 0.6667, 0.4363], ["Ga", 0.8333, 1.0, 0.4363], ["Ga", 0.6667, 0.1667, 0.4363], ["Ga", 0.8333, 0.5, 0.4363], ["Ga", 0.0, 0.8333, 0.4363], ["Ga", 1.0, 0.3333, 0.4363], ["N", 0.0, 0.5, 0.4225], ["N", 0.1667, 0.8333, 0.4225], ["N", 0.0, 0.0, 0.4225], ["N", 0.1667, 0.3333, 0.4225], ["N", 0.3333, 0.6667, 0.4225], ["N", 0.3333, 0.1667, 0.4225], ["N", 0.5, 0.5, 0.4225], ["N", 0.6667, 0.8333, 0.4225], ["N", 0.5, 0.0, 0.4225], ["N", 0.6667, 0.3333, 0.4225], ["N", 0.8333, 0.6667, 0.4225], ["N", 0.8333, 0.1667, 0.4225], ["Ga", 0.0, 0.5, 0.3804], ["Ga", 0.1667, 0.8333, 0.3804], ["Ga", 0.0, 0.0, 0.3804], ["Ga", 0.1667, 0.3333, 0.3804], ["Ga", 0.3333, 0.6667, 0.3804], ["Ga", 0.3333, 0.1667, 0.3804], ["Ga", 0.5, 0.5, 0.3804], ["Ga", 0.6667, 0.8333, 0.3804], ["Ga", 0.5, 0.0, 0.3804], ["Ga", 0.6667, 0.3333, 0.3804], ["Ga", 0.8333, 0.6667, 0.3804], ["Ga", 0.8333, 0.1667, 0.3804], ["N", 0.1667, 0.6667, 0.3666], ["N", 0.3333, 1.0, 0.3666], ["N", 0.1667, 0.1667, 0.3666], ["N", 0.3333, 0.5, 0.3666], ["N", 0.5, 0.8333, 0.3666], ["N", 0.5, 0.3333, 0.3666], ["N", 0.6667, 0.6667, 0.3666], ["N", 0.8333, 1.0, 0.3666], ["N", 0.6667, 0.1667, 0.3666], ["N", 0.8333, 0.5, 0.3666], ["N", 0.0, 0.8333, 0.3666], ["N", 1.0, 0.3333, 0.3666], ["H", 0.3333, 1.0, 0.3446], ["H", 0.1667, 0.1667, 0.3446], ["H", 0.3333, 0.5, 0.3446], ["H", 0.5, 0.8333, 0.3446], ["H", 0.6667, 0.6667, 0.3446], ["H", 0.6667, 0.1667, 0.3446], ["H", 0.8333, 0.5, 0.3446], ["H", 0.0, 0.8333, 0.3446], ["H", 1.0, 0.3333, 0.3446], ["Ga", 0.003, 0.5019, 0.9999], ["Ga", 0.1704, 0.8343, 0.9975], ["Ga", 0.0022, 0.9998, 0.0049], ["Ga", 0.1719, 0.3343, 0.0004], ["Ga", 0.3348, 0.6666, 0.0019], ["Ga", 0.3366, 0.168, 0.0007], ["Ga", 0.5033, 0.5022, 0.0016], ["Ga", 0.6706, 0.8382, 0.9988], ["Ga", 0.5044, 0.0017, 0.9989], ["Ga", 0.6702, 0.335, 0.0011], ["Ga", 0.8356, 0.6673, 0.9936], ["Ga", 0.8349, 0.1703, 0.0001], ["N", 0.1679, 0.6685, 0.0137], ["N", 0.3364, 0.0011, 0.0132], ["N", 0.17, 0.1679, 0.0142], ["N", 0.3343, 0.5, 0.0145], ["N", 0.5025, 0.8346, 0.0139], ["N", 0.5018, 0.3339, 0.0144], ["N", 0.6693, 0.6713, 0.0126], ["N", 0.8365, 0.0031, 0.0137], ["N", 0.6682, 0.1664, 0.0143], ["N", 0.8378, 0.5015, 0.0133], ["N", 0.0051, 0.8345, 0.0128], ["N", 0.0048, 0.3353, 0.0135], ["Ga", 0.1663, 0.6671, 0.0557], ["Ga", 0.3334, 0.9994, 0.0553], ["Ga", 0.1681, 0.1677, 0.0565], ["Ga", 0.3336, 0.5002, 0.0563], ["Ga", 0.5007, 0.834, 0.0557], ["Ga", 0.5005, 0.3334, 0.0561], ["Ga", 0.6683, 0.668, 0.0549], ["Ga", 0.8324, 0.0001, 0.0562], ["Ga", 0.6663, 0.1664, 0.0559], ["Ga", 0.8343, 0.5011, 0.0552], ["Ga", 0.0004, 0.8313, 0.0554], ["Ga", 0.0005, 0.334, 0.0556], ["N", 0.0, 0.5, 0.0697], ["N", 0.1667, 0.8333, 0.0697], ["N", 0.0, 0.0, 0.0697], ["N", 0.1667, 0.3333, 0.0697], ["N", 0.3333, 0.6667, 0.0697], ["N", 0.3333, 0.1667, 0.0697], ["N", 0.5, 0.5, 0.0697], ["N", 0.6667, 0.8333, 0.0697], ["N", 0.5, 0.0, 0.0697], ["N", 0.6667, 0.3333, 0.0697], ["N", 0.8333, 0.6667, 0.0697], ["N", 0.8333, 0.1667, 0.0697], ["Ga", 0.0, 0.5, 0.1118], ["Ga", 0.1667, 0.8333, 0.1118], ["Ga", 0.0, 0.0, 0.1118], ["Ga", 0.1667, 0.3333, 0.1118], ["Ga", 0.3333, 0.6667, 0.1118], ["Ga", 0.3333, 0.1667, 0.1118], ["Ga", 0.5, 0.5, 0.1118], ["Ga", 0.6667, 0.8333, 0.1118], ["Ga", 0.5, 0.0, 0.1118], ["Ga", 0.6667, 0.3333, 0.1118], ["Ga", 0.8333, 0.6667, 0.1118], ["Ga", 0.8333, 0.1667, 0.1118], ["N", 0.1667, 0.6667, 0.1256], ["N", 0.3333, 1.0, 0.1256], ["N", 0.1667, 0.1667, 0.1256], ["N", 0.3333, 0.5, 0.1256], ["N", 0.5, 0.8333, 0.1256], ["N", 0.5, 0.3333, 0.1256], ["N", 0.6667, 0.6667, 0.1256], ["N", 0.8333, 1.0, 0.1256], ["N", 0.6667, 0.1667, 0.1256], ["N", 0.8333, 0.5, 0.1256], ["N", 0.0, 0.8333, 0.1256], ["N", 1.0, 0.3333, 0.1256], ["Ga", 0.1667, 0.6667, 0.1677], ["Ga", 0.3333, 1.0, 0.1677], ["Ga", 0.1667, 0.1667, 0.1677], ["Ga", 0.3333, 0.5, 0.1677], ["Ga", 0.5, 0.8333, 0.1677], ["Ga", 0.5, 0.3333, 0.1677], ["Ga", 0.6667, 0.6667, 0.1677], ["Ga", 0.8333, 1.0, 0.1677], ["Ga", 0.6667, 0.1667, 0.1677], ["Ga", 0.8333, 0.5, 0.1677], ["Ga", 0.0, 0.8333, 0.1677], ["Ga", 1.0, 0.3333, 0.1677], ["N", 0.0, 0.5, 0.1815], ["N", 0.1667, 0.8333, 0.1815], ["N", 0.0, 0.0, 0.1815], ["N", 0.1667, 0.3333, 0.1815], ["N", 0.3333, 0.6667, 0.1815], ["N", 0.3333, 0.1667, 0.1815], ["N", 0.5, 0.5, 0.1815], ["N", 0.6667, 0.8333, 0.1815], ["N", 0.5, 0.0, 0.1815], ["N", 0.6667, 0.3333, 0.1815], ["N", 0.8333, 0.6667, 0.1815], ["N", 0.8333, 0.1667, 0.1815], ["Ga", 0.0, 0.5, 0.2236], ["Ga", 0.1667, 0.8333, 0.2236], ["Ga", 0.0, 0.0, 0.2236], ["Ga", 0.1667, 0.3333, 0.2236], ["Ga", 0.3333, 0.6667, 0.2236], ["Ga", 0.3333, 0.1667, 0.2236], ["Ga", 0.5, 0.5, 0.2236], ["Ga", 0.6667, 0.8333, 0.2236], ["Ga", 0.5, 0.0, 0.2236], ["Ga", 0.6667, 0.3333, 0.2236], ["Ga", 0.8333, 0.6667, 0.2236], ["Ga", 0.8333, 0.1667, 0.2236], ["N", 0.1667, 0.6667, 0.2374], ["N", 0.3333, 1.0, 0.2374], ["N", 0.1667, 0.1667, 0.2374], ["N", 0.3333, 0.5, 0.2374], ["N", 0.5, 0.8333, 0.2374], ["N", 0.5, 0.3333, 0.2374], ["N", 0.6667, 0.6667, 0.2374], ["N", 0.8333, 1.0, 0.2374], ["N", 0.6667, 0.1667, 0.2374], ["N", 0.8333, 0.5, 0.2374], ["N", 0.0, 0.8333, 0.2374], ["N", 1.0, 0.3333, 0.2374], ["H", 0.3333, 1.0, 0.2594], ["H", 0.1667, 0.1667, 0.2594], ["H", 0.3333, 0.5, 0.2594], ["H", 0.5, 0.8333, 0.2594], ["H", 0.6667, 0.6667, 0.2594], ["H", 0.6667, 0.1667, 0.2594], ["H", 0.8333, 0.5, 0.2594], ["H", 0.0, 0.8333, 0.2594], ["H", 1.0, 0.3333, 0.2594], ["N", 0.5292, 0.8562, 0.9065], ["O", 0.7835, 0.505, 0.7005], ["Ga", 0.1639, 0.6934, 0.6551], ["O", 0.4919, 0.327, 0.9174], ["Ga", 0.3825, 0.7817, 0.8792], ["Ga", 0.4895, 0.5413, 0.8853], ["Ti", 0.3427, 0.009, 0.9431], ["O", 0.4721, 0.4757, 0.9627], ["N", 0.0755, 0.3065, 0.7493], ["O", 0.7113, 0.8013, 0.7432], ["Ga", 0.1745, 0.2233, 0.8437], ["Ga", 0.3594, 0.8894, 0.7504], ["N", 0.2868, 0.4824, 0.7035], ["Ga", 0.6866, 0.8544, 0.8928], ["Ti", 0.6584, 0.6822, 0.6686], ["O", 0.0253, 0.8488, 0.8244], ["Ga", 0.4292, 0.6397, 0.8213], ["Ti", 0.2005, 0.4759, 0.8909], ["O", 0.6602, 0.1752, 0.9099], ["Ga", 0.0177, 0.3257, 0.947], ["N", 0.5073, 0.2365, 0.6964], ["Ti", 0.9051, 0.2511, 0.7234], ["Ti", 0.3079, 0.1021, 0.6872], ["N", 0.4558, 0.9326, 0.8538], ["Ti", 0.9912, 0.6563, 0.8387], ["Ti", 0.3256, 0.1316, 0.772], ["N", 0.5053, 0.998, 0.9574], ["N", 0.0979, 0.6468, 0.693], ["O", 0.6633, 0.6845, 0.9037], ["Ga", 0.99, 0.2198, 0.7883], ["Ga", 0.9669, 0.8575, 0.6633], ["O", 0.6707, 0.3333, 0.9622], ["O", 0.5945, 0.236, 0.8556], ["N", 0.1443, 0.324, 0.6459], ["O", 0.1718, 0.3149, 0.9601], ["O", 0.3236, 0.1605, 0.96], ["O", 0.0401, 0.665, 0.7955], ["Ti", 0.7475, 0.9421, 0.7115], ["Ga", 0.5178, 0.0806, 0.8803], ["O", 0.3338, 0.6677, 0.9614], ["O", 0.8015, 0.0905, 0.7447], ["O", 0.6674, 0.8802, 0.9598], ["Ga", 0.9395, 0.8984, 0.8527], ["N", 0.4925, 0.4781, 0.6495], ["Ga", 0.1161, 0.807, 0.7148], ["O", 0.8181, 0.0379, 0.9065], ["O", 0.9273, 0.1123, 0.6983], ["O", 0.2255, 0.6505, 0.905], ["O", 0.5298, 0.0148, 0.6433], ["O", 0.5304, 0.2137, 0.7571], ["N", 0.5507, 0.8217, 0.8074], ["N", 0.9376, 0.3452, 0.8054], ["O", 0.7598, 0.2877, 0.7364], ["O", 0.5476, 0.762, 0.6931], ["O", 0.8678, 0.3097, 0.686], ["Ti", 0.6599, 0.3398, 0.9248], ["Ti", 0.9316, 0.1699, 0.8794], ["Ga", 0.1178, 0.573, 0.7755], ["O", 0.2989, 0.9646, 0.721], ["Ti", 0.5142, 0.3397, 0.842], ["O", 0.3518, 0.1596, 0.6472], ["Ti", 0.6461, 0.1195, 0.7611], ["O", 0.8027, 0.1586, 0.8516], ["Ga", 0.7013, 0.1693, 0.6629], ["N", 0.6511, 0.1088, 0.8025], ["O", 0.03, 0.3308, 0.9071], ["N", 0.3227, 0.9405, 0.787], ["O", 0.6674, 0.5024, 0.7511], ["N", 0.8153, 0.8155, 0.6921], ["O", 0.8312, 0.1518, 0.6403], ["Ga", 0.5221, 0.8617, 0.6622], ["O", 0.1632, 0.2609, 0.8052], ["O", 0.8688, 0.039, 0.8015], ["Ga", 0.5686, 0.7963, 0.7677], ["O", 0.9236, 0.7353, 0.8696], ["O", 0.6604, 0.3781, 0.8075], ["N", 0.2448, 0.5502, 0.8008], ["O", 0.9865, 0.0079, 0.6423], ["O", 0.3382, 0.7193, 0.6448], ["Ga", 0.1785, 0.5636, 0.7158], ["Ti", 0.5511, 0.3963, 0.7814], ["Ti", 0.6456, 0.3563, 0.7237], ["N", 0.3265, 0.4432, 0.908], ["Ti", 0.7799, 0.6839, 0.7262], ["O", 0.3895, 0.6208, 0.8617], ["N", 0.3541, 0.3177, 0.7564], ["O", 0.799, 0.4986, 0.911], ["Ti", 0.6981, 0.0648, 0.9373], ["N", 0.0254, 0.0845, 0.8643], ["O", 0.3639, 0.0153, 0.9055], ["Ga", 0.9165, 0.4931, 0.6792], ["O", 0.3427, 0.2717, 0.8572], ["N", 0.5437, 0.9348, 0.7479], ["O", 0.9571, 0.7449, 0.7363], ["Ti", 0.7242, 0.9897, 0.8242], ["O", 0.1389, 0.0104, 0.7694], ["N", 0.192, 0.8365, 0.9563], ["Ga", 0.987, 0.1651, 0.6602], ["N", 0.4715, 0.4884, 0.806], ["Ga", 0.5277, 0.3308, 0.661], ["Ga", 0.4573, 0.9561, 0.8142], ["Ti", 0.3607, 0.3433, 0.94], ["O", 0.8169, 0.6909, 0.6446], ["O", 0.4322, 0.6153, 0.7561], ["O", 0.2182, 0.7039, 0.7449], ["Ti", 0.7661, 0.2937, 0.826], ["O", 0.1184, 0.9366, 0.6879], ["O", 0.1212, 0.3605, 0.8569], ["O", 0.2468, 0.225, 0.6943], ["O", 0.0414, 0.4999, 0.9593], ["Ga", 0.1771, 0.6703, 0.9432], ["N", 0.8437, 0.185, 0.9594], ["O", 0.6581, 0.0166, 0.688], ["Ti", 0.3126, 0.4246, 0.7848], ["O", 0.6737, 0.3144, 0.644], ["N", 0.6032, 0.5044, 0.8619], ["O", 0.1304, 0.627, 0.8496], ["Ga", 0.4871, 0.8123, 0.9451], ["O", 0.0017, 0.5275, 0.6424], ["O", 0.6291, 0.7995, 0.6417], ["N", 0.0539, 0.4265, 0.7436], ["O", 0.7532, 0.8772, 0.8542], ["O", 0.1252, 0.8244, 0.6407], ["O", 0.3986, 0.2168, 0.8047], ["Ga", 0.7599, 0.5994, 0.8859], ["Ga", 0.0974, 0.4662, 0.8284], ["Ga", 0.304, 0.4047, 0.6672], ["O", 0.8584, 0.4787, 0.8431], ["Ga", 0.1229, 0.8636, 0.7914], ["O", 0.5964, 0.5667, 0.7031], ["Ga", 0.4662, 0.6065, 0.7183], ["Ga", 0.2342, 0.3147, 0.7275]]}, "definitions": "The barrier for holes is the channel's valence edge less the insulator's, and that for electrons is the insulator's conduction edge less the channel's. By our own rule, the glass's valence edge passes over one filled level for every 20 anions, which in oxides usually puts it 0.2 to 0.7 eV under the highest, and with nitrogen can put it further. Its conduction edge passes over up to as many empty levels that are spread over fewer than ten atoms.", "run_times": ["r²SCAN and HSE06 on the channel's crystal (4 atoms): 11 s on 16 vCPUs (Intel Xeon).", "melt, quench and vibrations of the glass with PET-MAD, 6 runs (119 atoms): 2,695 to 4,196 s each on 4 vCPUs (AMD EPYC).", "r²SCAN relaxation of the glass in the DFT code, 6 runs (119 atoms): 353 to 992 s each on 16 vCPUs (Intel Xeon).", "levels of the glass in the DFT code, once with HSE06 and twice with dielectric-dependent PBE0, 6 runs (119 atoms): 657 to 933 s each on 16 vCPUs (Intel Xeon).", "melt and quench of the insulator on the channel with PET-MAD, 10 runs (300 atoms): 1,339 to 2,531 s each on 16 vCPUs (AMD EPYC).", "r²SCAN relaxation of the stack in the DFT code, 10 runs (390 atoms): 458 to 1,403 s each on 16 vCPUs (Intel Xeon)."]}